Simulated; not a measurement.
{"formula": "ZrNbSi", "space_group": "I4/mmm", "property": "Bader charges", "method": {"name": "r²SCAN, with Bader's analysis of the density", "program": "our DFT code", "known_error": "In our tests on over 100 crystals, our DFT code's and VASP's mean charges of an element differed by 0.01 e in the median, and by about 0.3 e at most, in perchlorates, where our DFT code's match a calculation with all the electrons."}, "notes": ["A Bader charge is not an oxidation state: in a salt it's usually smaller, and in an alloy it also counts how the atoms share the space.", "Our own script averages the atoms' charges, and gives any maximum of the density on a bond between two like atoms of a non-metal or metalloid to those atoms.", "Electrons between the atoms, as in an electride, count as an atom's unless the density has a maximum there."], "caution": "The crystal's structure or ground state is in some doubt; see the notes after the results.", "values": {"mean_charges_e": {"Zr": 1.38, "Nb": 0.38, "Si": -1.76}, "mean_basin_volumes_Å3": {"Zr": 15.5, "Nb": 16.3, "Si": 22.5}}, "structure": {"cell": {"a": 3.831, "c": 14.814}, "sites": [["Zr", "4e", 0, 0, 0.1778], ["Nb", "4c", 0, 0.5, 0], ["Si", "4e", 0, 0, 0.3665]], "relaxed_in": "r²SCAN", "starting_structure": "a calculated one from the Alexandria database"}, "ground_state": {"method": "r²SCAN", "program": "our DFT code", "energy_above_hull_meV_per_atom": 6, "magnetic_order": "none"}, "notes_on_the_results": {"notes": ["The remaining notes are on the crystal's structure and ground state.", "The crystal lies 6 meV per atom above another structure of this formula, one from OQMD in space group Pnma."]}, "run_times": {"this_property": ["Our DFT code, r²SCAN single point with Bader charges (6 atoms, 800 k-points): 16 s on 4 vCPUs (Intel Xeon)."]}}